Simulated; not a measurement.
{"formula": "Mn2Au6In", "space_group": "C2/m", "property": "magnetic ground state among collinear orders", "method": {"name": "r²SCAN", "program": "dft", "known_error": "On metals of V to Ni other than oxides and halides in our tests, it told rightly whether a magnet has a net moment or is an antiferromagnet in 82 of 96, made strong magnets' net moments 14% too large on average, and gave moments to 13 of 22 that have no magnetic order. Its competing phases and elements may have used any of our builds. Put on one zero, their energies agreed within 0.13 meV per atom in nine of ten, but about one magnetic run in fifty ended in another state."}, "notes": ["The moments are spins alone, and a site's is that within a sphere whose radius is about 0.4 of its atom's shortest bond.", "The values with spin–orbit coupling rest on a further run, with no atom moved and the spins started along c. All the others leave it out.", "Moments that are too large can reverse the polarisation's sign, as they do in iron.", "In our tests r²SCAN made most magnetic metals' net moments too large, a few by over half. A weak moment can be several times too large, and even a large one may not be real."], "caution": "Some of these results are doubtful; see the notes after them.", "structure": {"cell": {"a": 4.894, "b": 14.832, "c": 4.983, "beta": 118.77}, "sites": [["Mn", "4g", 0, 0.1665, 0], ["Au", "4i", 0.3279, 0, 0.1673], ["Au", "8j", 0.1613, 0.3289, 0.3233], ["In", "2c", 0, 0, 0.5]], "relaxed_in": "r²SCAN", "starting_structure": "a calculated one from the Alexandria database"}, "values": {"magnetic_order": "ferromagnetic", "kind_of_order_is_decided_in_this_method": false, "net_moment_μB_per_formula_unit": 8.6, "magnetisation_T": 0.63, "site_moments_μB": {"Mn": 4.23}, "spin_polarisation_at_fermi_level_percent": -21, "with_spin_orbit": {"sizes_of_spin_moments_μB": {"Mn": 4.24}, "net_spin_moment_μB_per_formula_unit": 8.68}, "without_it_on_the_same_k_points": {"sizes_of_spin_moments_μB": {"Mn": 4.24}, "net_spin_moment_μB_per_formula_unit": 8.7}, "list_of_orders": [{"order": "parallel spins", "energy_meV_per_magnetic_atom": 0}, {"order": "spins opposed in none of the Mn–Mn pairs at 3.48 Å, all at 4.92 Å and none at 4.99 Å", "energy_meV_per_magnetic_atom": 0.6}, {"order": "spins opposed in none of the Mn–Mn pairs at 3.48 Å, none at 4.92 Å and all at 4.99 Å", "energy_meV_per_magnetic_atom": 24}, {"order": "spins opposed in half of the Mn–Mn pairs at 3.48 Å, none at 4.92 Å and all at 4.99 Å", "energy_meV_per_magnetic_atom": 29}, {"order": "spins opposed in all of the Mn–Mn pairs at 3.48 Å, none at 4.92 Å and none at 4.99 Å", "energy_meV_per_magnetic_atom": 42}]}, "ground_state": {"method": "r²SCAN", "program": "dft", "energy_above_hull_meV_per_atom": 42}, "notes_on_the_results": {"notes": ["By their coarse meshes of k-points, the list's energies can be several meV off.", "The polarisation is averaged over about 0.1 eV, and is negative since it favours the minority spin.", "The magnetic order is undecided, since the lowest states are too close to rank with confidence. One of them has opposed spins and no net moment, and the values are for another.", "This is the lowest state found from 12 collinear starts. The list's distances and energies, per Mn, are from rougher runs with fewer k-points, on the structure relaxed from parallel spins. With the two compared states relaxed and with the full k-points, the best other state lies 0.3 meV per Mn higher. The list leaves out further states, from +42 up."]}}